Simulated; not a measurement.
{"formula": "Ba3Ti2TaO9", "space_group": "P-3m1", "property": "phonon spectrum", "method": {"name": "harmonic phonons by finite displacements in r²SCAN+U", "program": "Our DFT code for the forces and phonopy 4.13 for the interpolation, with our own scripts for the force constants and sums", "known_error": "In our tests of r²SCAN, 11 of 136 crystals with a measured structure had an imaginary mode, and in 7 crystals whose lowest mode was at 20i to 73i cm⁻¹, VASP's lay within 9 cm⁻¹ of it."}, "notes": ["The force constants are from frozen waves at 4 distinct wavevectors, on a superlattice that is at least 11 Å across.", "The electrons are smeared by 0.15 eV, which weakens any anomaly that comes from the Fermi surface.", "The zone's boundary is listed only where a wave doubles the cell.", "The k-points can move a metal's low modes far: in our tests a denser mesh raised one by half in one metal, and made a large imaginary one real in another.", "The spectrum is that of this magnetic state, and weak moments that the real metal lacks could hide an instability.", "The dispersion's lines are in the reciprocal axes of the conventional cell, and run from Γ up to the wave that doubles the primitive cell. A point with * is interpolated, which is least sure for the lowest branches, and can make a real mode imaginary.", "A negative frequency is an imaginary one.", "The values leave out spin–orbit coupling.", "The remaining notes are on the crystal's structure and ground state.", "r²SCAN+U can choose the wrong magnetic order, or give one to a crystal that really has none.", "A U can give moments to a compound with one d electron that really has none, as it does the metal SrVO₃, and VO₂, whose ions really pair."], "caution": "Some of these results are doubtful; see the notes after them.", "values": {"has_imaginary_modes": null, "most_imaginary_frequency_cm-1": null, "most_imaginary_at": null, "highest_frequency_cm-1": null, "optical_frequencies_at_gamma_cm-1": null, "frequencies_at_zone_boundary_cm-1": null, "dispersion_cm-1": null, "density_of_states": null, "mean_frequency_cm-1": null, "zero_point_energy_meV_per_atom": null, "vibrational_entropy_J_per_K_mol_atoms": null, "isochoric_heat_capacity_J_per_K_mol_atoms": null}, "structure": {"cell": {"a": 5.721, "c": 6.99}, "sites": [["Ba", "1a", 0, 0, 0], ["Ba", "2d", "1/3", "2/3", 0.3312], ["Ti", "2d", "1/3", "2/3", 0.8432], ["Ta", "1b", 0, 0, 0.5], ["O", "3e", 0.5, 0, 0], ["O", "6i", 0.1653, 0.8347, 0.6656]], "relaxed_in": "r²SCAN+U (U = 1.4 eV on Ti)", "starting_structure": "a guess, made by putting other elements into another crystal's structure, and relaxing or resizing it with learned potentials"}, "ground_state": {"method": "r²SCAN+U", "program": "our DFT code", "energy_above_hull_meV_per_atom": 3, "magnetic_order": "ferromagnetic", "kind_of_order_is_decided_in_this_method": false}, "notes_on_the_results": {"notes": ["Those differ slightly, which adds to the error of any difference between the runs, and can by itself fail a check.", "The imaginary modes weren't calculated again with more k-points, although too few can make one where the bands are steep.", "There are imaginary modes at 4 of the 4 wavevectors that were calculated. The lowest calculated mode is 974i cm⁻¹ at L. It has 91% of its kinetic energy on O. O moves furthest. So the crystal, as calculated, would distort at 0 K. But the noise in the force constants is put at 7.13 eV/Å², far above the usual. With a Hubbard U that can mean that the slightest shifts rearrange the electrons, so that the forces aren't proportional to them. The size of that frequency then means little.", "The sums over the modes don't count as values, since they need every mode to be real. With every imaginary mode, which is 10.6% of all, taken as a real one of the same size, the sums over the zone give a mean frequency of 309 cm⁻¹, a zero-point energy of 57.4 meV per atom, and at 298 K an entropy of 22.2 and a heat capacity of 20.3 J/(K·mol of atoms). The lowest gap in the spectrum runs from 622 to 716 cm⁻¹.", "With a Hubbard U, so large an imaginary mode, beside unusually noisy force constants, probably means that the electrons' calculated state is itself unstable, or nearly so, to an order of charges or orbitals that its cell or symmetry leaves out. It then doesn't show that the real crystal distorts. So none of its frequencies counts as a value.", "It's calculated as a metal, without LO–TO splitting, so if the real crystal has a gap, the top of each band of modes may be too low.", "The forces are those of its calculated ferromagnetic order at 0 K.", "r²SCAN can invent an imaginary mode in a magnetic metal: in our test it gave a stable ferromagnet (hcp Co) a large one, in two programs. But 11% of the modes in its spectrum are imaginary, against 1% in that test.", "The remaining notes are on the crystal's structure and ground state.", "The magnetic order is undecided, since the lowest states are too close to rank with confidence.", "The Ti ions lie on a symmetry axis and, by a rough count from the net moment, may have their d level partly filled, and no run started from a Jahn–Teller distortion that alternates from ion to ion. So r²SCAN+U could have missed a gap that needs such a distortion, or an order of the orbitals or charges.", "The ground state's Fermi level lies about 0.8 eV above a gap of about 2.2 eV, with 1 electron between them for every 15 atoms.", "The crystal comes out as a metal with its U, which suits insulators: a U favours moments, and an order of charges or orbitals that would open a gap can be missed."]}, "run_times": {"this_property": ["Our DFT code, r²SCAN+U single point, 55 runs (spin-polarised): from 15 s (15 atoms, 288 k-points) to 15 min (30 atoms, 144 k-points) on 16 vCPUs (AMD EPYC), summing to 3.7 h.", "Our DFT code, r²SCAN+U single point, with its SCF unconverged, 2 runs (30 atoms, 144 k-points, spin-polarised): 14 to 31 min each on 16 vCPUs (AMD EPYC).", "Our DFT code, r²SCAN+U single point, 2 runs (30 atoms, 144 k-points, spin-polarised): 13 to 29 min each on 32 vCPUs (AMD EPYC).", "phonopy, phonon spectrum and thermal properties from given force constants (15 atoms): 2 s on 4 vCPUs (AMD EPYC).", "phonopy, phonon density of states from given force constants (15 atoms): 2 s on 4 vCPUs (AMD EPYC).", "phonopy, phonon dispersion from given force constants (15 atoms): 1 s on 4 vCPUs (AMD EPYC).", "Together these used 94 vCPU-hours."]}}